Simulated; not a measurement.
{"title": "GeH₃* → GeH₂* + H*, at the two atoms of one dimer (Si–GeH₃ and Ge–H) on Si(001)-2×1", "sort": "decomposition of an adsorbed fragment", "process": "epitaxy on Si from the vapour, or its doping, pretreatment or contamination", "equation": "GeH₃* → GeH₂* + H*", "surface": "Si(001)-2×1: rows of dimers, eight to a cell. It is clean but for the reacting site. The site is the two atoms of one dimer (Si and Ge), of which the first bears GeH₃ and the second H. In the equation, * marks a group on the surface.", "series": [{"series": "decomposition of an adsorbed fragment, as the site's atoms change (reaction: GeH₃* → GeH₂* + H*; crystal: Si; face: (001)-2×1; cover of the other sites: none; site: the two atoms of one dimer; other atom's group: H)", "what_changes": "the site's atoms", "here": "at the two atoms of one dimer (Si–GeH₃ and Ge–H)"}, {"series": "decomposition of an adsorbed fragment, as the reaction changes (crystal: Si; face: (001)-2×1; cover of the other sites: none; site: the two atoms of one dimer; site's atoms: Si and Ge; other atom's group: H)", "what_changes": "the reaction", "here": "GeH₃* → GeH₂* + H*, at the two atoms of one dimer (Si–GeH₃ and Ge–H)"}], "method": {"slab": "The slab has 7 atomic layers, and was built at the bulk's r²SCAN+rVV10 lattice constants. Its lowest two layers are held, as is the underside's ending of H. The top's reconstruction and cover were chosen, and weren't tested against others. For this record DFT relaxed all but the 64 held atoms of the slab's 149 (Ge₂Si₁₁₁H₃₆), in a periodic cell of 15.37 by 15.37 Å at 90° (2.36 nm²) that is 25 Å high.", "dft": "Plane-wave PAW DFT in our DFT code, with a cutoff of 510 eV (around which the plane waves fade out), the single k-point (0.25, 0.25), Gaussian smearing of 0.02 eV and a dipole correction. Structures were converged on r²SCAN+rVV10's own forces, to 0.03 eV/Å unless a doubt says otherwise, by our optimiser, in which a learned potential only chooses the next point. Each energy is then a single point with a search for lower electronic states, magnetic ones included. The values in HSE06-D3(BJ), rev-vdW-DF2 and RPBE are such single points on r²SCAN+rVV10's structures, and not those methods' own minima or saddles. RPBE has no dispersion term, so can put a state that dispersion binds, as it does a large adsorbed molecule, far too high.", "search": "Paths were searched with the potential PET-MAD (PET-MAD-S 1.6, learned from r²SCAN without spin), with D3(BJ) added. From 13 choices of reacting atoms it relaxed 107 poses with the bonds half made, tried to climb from 17 of them to saddles, and drove the bonds from 10 other starts, and found 9 paths, repeats included. The choices were of these sorts: the group's H moves to a surface Si atom that is two bonds from its site, and its Ge atom bonds to a surface Ge atom that is bonded to its site; the group's H moves to a surface Si atom that is two bonds from its site, and its Ge atom bonds to a surface Si atom that is two bonds from its site; the group's H moves to a surface Si atom that is two bonds from its site, and its Ge atom bonds to a surface Si atom that is three or more bonds from its site; the group's H moves to a surface Si atom that is three or more bonds from its site, and its Ge atom bonds to a surface Ge atom that is bonded to its site; the group's H moves to a surface Si atom that is three or more bonds from its site, and its Ge atom bonds to a surface Si atom that is two bonds from its site; the group's H moves to a surface Si atom that is three or more bonds from its site, and its Ge atom bonds to a surface Si atom that is three or more bonds from its site. 5 of the lowest paths were then tried in DFT. The record gives one that runs downhill from the gas if there is one, and otherwise the lowest, preferring those without side reactions. Each saddle has a negative curvature in DFT, and was followed down on both sides. A lower path, or another reaction altogether, may exist.", "warnings": "The optimiser's points go through the program's interface for dynamics, which can warn of a trajectory's energy whenever the search jumps to an unrelated structure. A real change of electronic state at a given structure shows against its single point, and is then listed as a doubt."}, "known_errors": ["This sort of step missed our check against measurements. Against a barrier that we estimated from the measured lifetime of SiH₃ on Si(001) and an assumed prefactor, with zero-point terms added and the lowest of our mechanisms, r²SCAN+rVV10 was 0.34 eV too low (36% of its size). On the same structures the error was 0.34 eV (37%) in HSE06-D3(BJ), 0.53 eV (56%) in rev-vdW-DF2, 0.40 eV (43%) in RPBE.", "In 94 random steps of this kind, a second search with two to four times the tries found a path more than 0.1 eV lower, or one with no barrier, in 6, where barriers averaged 1.0 eV. Six slower ones hadn't ended, and neither search can find a mechanism that wasn't among its routes.", "On our structures, mostly of non-metals, VASP's single points repeated 133 of r²SCAN+rVV10's barriers to 0.008 eV on average (1% of their mean size), and 159 reaction energies to 0.012 eV (1%). A finer k-mesh moved such values by under 0.01 eV on average (under 1%), and by 0.17 eV at most.", "Energies are electronic ones, extrapolated to no smearing, with no zero-point, thermal or entropy terms and no spin–orbit coupling. They hold for this slab and coverage, and the slab's size wasn't varied for this case."], "doubts": ["Some of these results are doubtful; see the notes after them."], "reacting_bonds": {"site_and_mechanism": "the group's H moves to a surface Si atom that is three or more bonds from its site", "bonds_to_form": ["H147–Si10"], "bonds_to_break": ["Ge146–H147"]}, "outcome": "One saddle was found on the path.", "values": [{"quantity": "barrier", "definition": "The energy of the saddle less that of the surface before the step. The path itself starts 0.20 eV above the latter, and no barrier between those two was calculated.", "eV": null}, {"quantity": "reverse barrier", "definition": "The energy of the saddle less that of the path's end.", "eV": null}, {"quantity": "reaction energy", "definition": "The energy of the path's end less that of the surface before the step. It's negative where the step releases energy. The product is the minimum in which this path ends, and may not be the lowest.", "eV": {"r²SCAN+rVV10": 0.32, "HSE06-D3(BJ)": 0.45, "rev-vdW-DF2": 0.52, "RPBE": 0.53}, "agreement": "The slab's 3 methods with dispersion agree on the sign, and span 0.20 eV, or 62% of r²SCAN+rVV10's value. RPBE, without dispersion, has the same sign as r²SCAN+rVV10."}, {"quantity": "reaction energy to the lowest product found", "definition": "The same equation's energy, to the lowest product of a separate search over sites and conformers, which was built by rule and relaxed by DFT. No path to that product was calculated. This case's series take this value. Its route or site, before it relaxed: the group's Ge atom bridges to a Si atom of the next dimer along the row, and what it loses takes that dimer's other atom. In it Si15 is bonded to Si27, Si31, Si16 and Ge146; Si16 is bonded to H147, Si28, Si32 and Si15; Ge146 is bonded to H149, H148, Si15 and Si11; H147 is bonded to Si16.", "eV": {"r²SCAN+rVV10": -1.04, "HSE06-D3(BJ)": -0.97, "rev-vdW-DF2": -0.93, "RPBE": -0.85}, "agreement": "The slab's 3 methods with dispersion agree on the sign, and span 0.11 eV, or 11% of r²SCAN+rVV10's value. RPBE, without dispersion, has the same sign as r²SCAN+rVV10."}], "notes": ["No rate is given, since the barrier or the vibrations that were calculated don't support one.", "HSE06-D3(BJ)'s values are less sure, since the program warned of the surface before the step, the saddle and the path's end (dispersion reference change)."], "states": {"about": "All of these are r²SCAN+rVV10's, unless a key names another method. An atom's number is its place in the cell, and a bonded neighbour is any atom within about 1.3 times the sum of the covalent radii, which at a saddle can be a mere contact. Energies count from the surface before the step, with any arriving gas far away. An imaginary wavenumber is from DFT's curvature along a direction that the optimiser's model gave, so its size is a lower limit. Stiff vibrations are the harmonic ones above 1300 cm⁻¹, of the atoms around the reacting bonds alone. Bader's charges are left out where their basins were doubtful, and on a slab with covalent bonds between like atoms, where their signs can mislead. Löwdin's are on another scale, and are too positive by the electrons that their orbitals miss, as their mean shows. Atoms' moments are Hirshfeld's. A slab's gap and edges are those of the whole thin slab at its k-points, surface states and underside included, so they aren't the material's own. Those points omit Γ, so they can overstate even the slab's gap, and serve only to compare states. The dipole is the whole cell's, and is positive where its positive end is on top.", "in_order": [{"state": "the surface before the step", "is": "a minimum", "energy_eV": 0.0, "lengths_Å": {"H147–Si10": 3.37, "Ge146–H147": 1.53}, "stiff_vibrations_per_cm": [2112, 2136, 2142], "bonded_neighbours_Å": {"Si10": "Si9 2.34, Si22 2.39, Si26 2.39", "Si15": "Si16 2.32, Si31 2.37, Si27 2.39", "Ge146": "H148 1.52, H149 1.52, H147 1.53, Si11 2.37", "H147": "Ge146 1.53"}, "loewdin_charges_e": {"Si10": -0.12, "Si15": -0.14, "Ge146": 0.26, "H147": -0.03, "mean of all atoms": 0.04}, "gap_eV": {"r²SCAN+rVV10": 0.64, "HSE06-D3(BJ)": 1.02}, "band_edges_from_the_vacuum_eV": {"r²SCAN+rVV10": {"highest_filled": -5.29, "lowest_empty": -4.65}, "HSE06-D3(BJ)": {"highest_filled": -5.46, "lowest_empty": -4.44}}, "dipole_e_Å": -0.22}, {"state": "the path's start", "is": "a minimum", "energy_eV": 0.2, "lengths_Å": {"H147–Si10": 3.59, "Ge146–H147": 1.53}}, {"state": "the saddle", "is": "a saddle", "energy_eV": 0.73, "lengths_Å": {"H147–Si10": 1.7, "Ge146–H147": 1.94}, "angles_deg": {"Ge146–H147–Si10": 159}, "imaginary_wavenumber_per_cm": 826, "stiff_vibrations_per_cm": [2064, 2100], "bonded_neighbours_Å": {"Si10": "H147 1.70, Si22 2.34, Si26 2.34, Si9 2.42", "Si15": "Si16 2.29, Si31 2.32, Si27 2.34", "Ge146": "H148 1.53, H149 1.54, H147 1.94, Si11 2.41", "H147": "Si10 1.70, Ge146 1.94"}, "loewdin_charges_e": {"Si10": 0.14, "Si15": 0.21, "Ge146": 0.22, "H147": -0.06, "mean of all atoms": 0.04}, "moments_muB": {"cell": 2.0, "Si9": 0.62, "Ge146": 0.34, "Si10": 0.27}, "gap_eV": {"r²SCAN+rVV10": 0.61, "HSE06-D3(BJ)": 0.93}, "dipole_e_Å": -0.15}, {"state": "the path's end", "is": "a minimum", "energy_eV": 0.32, "lengths_Å": {"H147–Si10": 1.49, "Ge146–H147": 3.73}, "bonded_neighbours_Å": {"Si10": "H147 1.49, Si22 2.36, Si26 2.36, Si9 2.39", "Si15": "Si16 2.29, Si31 2.33, Si27 2.33", "Ge146": "H148 1.53, H149 1.53, Si11 2.35", "H147": "Si10 1.49"}, "loewdin_charges_e": {"Si10": 0.18, "Si15": 0.22, "Ge146": 0.15, "H147": -0.04, "mean of all atoms": 0.04}, "moments_muB": {"cell": 0.0, "Ge146": -0.69, "Si9": 0.57}, "gap_eV": {"r²SCAN+rVV10": 0.62, "HSE06-D3(BJ)": 0.96}, "dipole_e_Å": -0.19}]}, "structures": {"about": "Positions in Å of the reacting groups and the atoms that hold them, with the vacuum along +z. The slab is periodic in its plane, so two bonded atoms may be printed a cell apart. The minima and saddles are r²SCAN+rVV10's.", "the path's start": "Si9 0.71 7.69 14.79; Si10 3.01 7.68 14.89; Si11 8.37 7.66 15.01; Si15 8.79 11.52 14.53; Si16 10.98 11.55 15.19; Si22 3.75 5.77 13.76; Si26 3.75 9.59 13.76; Si27 7.79 9.56 13.76; Si31 7.78 13.48 13.76; Ge146 7.40 7.78 17.18; H147 5.88 7.75 17.04; H148 7.84 6.62 18.06; H149 7.81 9.10 17.84", "the saddle": "Si9 0.81 7.69 14.95; Si10 3.23 7.68 14.97; Si11 8.17 7.66 15.00; Si15 8.76 11.52 14.52; Si16 10.95 11.55 15.19; Si22 3.76 5.78 13.71; Si26 3.76 9.59 13.71; Si27 7.77 9.57 13.71; Si31 7.77 13.48 13.75; Ge146 6.40 7.73 16.63; H147 4.56 7.69 16.03; H148 6.37 6.56 17.62; H149 6.35 9.05 17.42", "the path's end": "Si9 0.67 7.69 14.90; Si10 3.05 7.68 15.01; Si11 8.35 7.66 15.00; Si15 8.78 11.53 14.53; Si16 10.98 11.55 15.18; Si22 3.75 5.80 13.76; Si26 3.74 9.57 13.76; Si27 7.79 9.56 13.75; Si31 7.78 13.48 13.76; Ge146 7.27 7.78 17.08; H147 3.61 7.69 16.39; H148 7.55 6.63 18.06; H149 7.45 9.12 17.80"}, "notes_on_the_results": {"doubts": ["In at least one state a bare dimer is flat, with opposed spins, where the clean face's are buckled. ", "The program warned of the lowest product in HSE06-D3(BJ) (dispersion reference change).", "Another proposed path, which might be lower, came to nothing in DFT. A fragment took another site first.", "The total spin changes between the path's start and the saddle. The crossing between the spin states wasn't calculated, and may lie higher or slow the step.", "The total spin changes between the saddle and the path's end. The crossing between the spin states wasn't calculated, and may lie higher or slow the step.", "The single point of the saddle has a force of 0.16 eV/Å, where the run that made its structure had 0.01."]}, "run_times": ["relaxations with the learned potential PET-MAD and D3(BJ) (149 atoms): 90 s on 8 vCPUs (AMD EPYC).", "r²SCAN+rVV10 relaxation in our DFT code, with the learned potential PET-MAD choosing the steps, 15 runs (149 atoms): 64 to 1,230 s each on 16 vCPUs (AMD EPYC, Intel Xeon).", "r²SCAN+rVV10 single point in our DFT code, with a search for lower electronic states, 33 runs (149 atoms): 135 to 1,007 s each on 16 vCPUs (AMD EPYC, Intel Xeon, Intel Xeon 6975P-C).", "search for the step's paths with the learned potential PET-MAD and D3(BJ) (149 atoms): 4,422 s on 16 vCPUs (AMD EPYC).", "r²SCAN+rVV10 search for saddles and their ends in our DFT code, with the learned potential PET-MAD choosing the steps, 4 runs (149 atoms): 12,242 to 38,477 s each on 16 vCPUs (AMD EPYC, Intel Xeon).", "rev-vdW-DF2 single point in our DFT code, with a search for lower electronic states, 3 runs (149 atoms): 70 to 357 s each on 16 vCPUs (AMD EPYC, Intel Xeon).", "RPBE single point in our DFT code, with a search for lower electronic states, 3 runs (149 atoms): 101 to 185 s each on 16 vCPUs (AMD EPYC, Intel Xeon).", "HSE06-D3(BJ) single point in our DFT code, with a search for lower electronic states (149 atoms): 20 s on one H200.", "rev-vdW-DF2 single points on 3 structures in our DFT code, with a search for lower electronic states, 2 runs (149 atoms): 692 to 1,243 s each on 16 vCPUs (AMD EPYC, Intel Xeon).", "RPBE single points on 3 structures in our DFT code, with a search for lower electronic states, 2 runs (149 atoms): 429 to 626 s each on 16 vCPUs (AMD EPYC, Intel Xeon 6975P-C).", "HSE06-D3(BJ) single points on 3 structures in our DFT code, with a search for lower electronic states (149 atoms): 65 s on one H200.", "r²SCAN+rVV10 force constants by finite differences in our DFT code, 8 runs (149 atoms): 1,702 to 4,385 s each on 16 vCPUs (AMD EPYC, Intel Xeon, Intel Xeon 6975P-C).", "HSE06-D3(BJ) single point in our DFT code, with a search for lower electronic states (149 atoms): 23 s on one H100.", "HSE06-D3(BJ) single points on 3 structures in our DFT code, with a search for lower electronic states (149 atoms): 78 s on one H100.", "search for the lowest product with the learned potential PET-MAD and D3(BJ) (149 atoms): 593 s on 16 vCPUs (AMD EPYC).", "HSE06-D3(BJ) single point in our DFT code, with a search for lower electronic states (149 atoms): 949 s on 16 vCPUs (Intel Xeon)."]}